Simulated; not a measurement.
{"formula": "MgHgCd2Se4", "space_group": "I-42m", "property": "point defect", "of": {"defect": "Al on Mg's site"}, "method": {"name": "HSE06 supercell at one k-point, with the atoms held where r²SCAN+rVV10 left them after a search in PBEsol, and corrected for its size", "program": "VASP 6.6.1, with our DFT code for the band gap and the permittivities, and pydefect 0.10.1 for the correction", "known_error": "Twenty donors' levels were 0.13 eV from measured ones on average, but the eight deeper than 0.1 eV were 0.3 off and the worst 1.2."}, "notes": ["Charges from +1 to −1 were calculated, in a supercell of 48 atoms whose images lie 11.3 Å apart. There, at one k-point, VASP relaxed seven defect structures with PBEsol, and then, with r²SCAN+rVV10, the best at each charge that the defect held. A relaxation stops, often at its first step in the second functional, once it is predicted to gain under 4 meV more in the first or 8 meV in the second, and that gain is counted. One that runs out of steps may have up to 50 meV left. The size correction (after Kumagai and Oba) uses a static permittivity of 10.7 to 11.7 by axis.", "A DX centre isn't ruled out, since the search has missed that deep state of charge −1 in other such donors. Only the nearest neighbours are listed, so longer bonds may be left out.", "A shallow level's depth isn't the hybrid's own, since the model takes its mass and permittivity from the study in r²SCAN.", "The remaining notes are on the crystal's structure and ground state.", "Without spin–orbit coupling, a narrow gap in r²SCAN+rVV10 of a compound of Sb, Te, Hg or Tl can be too wide as well as too narrow.", "With spin–orbit coupling a gap in r²SCAN+rVV10 is usually too narrow, so it needn't be nearer the real one than the gap without."], "caution": "Some of these results are doubtful; see the notes after them.", "structure": {"cell": {"a": 6.058, "c": 12.169}, "sites": [["Mg", "2a", 0, 0, 0], ["Hg", "2b", 0, 0, 0.5], ["Cd", "4d", 0, 0.5, 0.25], ["Se", "8i", 0.2423, 0.2423, 0.1232]], "relaxed_in": "r²SCAN+rVV10", "starting_structure": "a calculated one from the Alexandria database"}, "values": {"host_band_gap_eV": 1.61, "stable_charges": [1, 0], "transition_levels": [{"charges": "+1/0", "above_valence_band_eV": 1.59, "below_conduction_band_eV": 0.01, "kind": "shallow donor"}]}, "ground_state": {"method": "r²SCAN+rVV10", "program": "our DFT code", "energy_above_hull_meV_per_atom": 18, "magnetic_order": "none"}, "notes_on_the_results": {"notes": ["VASP then ran HSE06 on two of the defect's structures and on the perfect cell, with the atoms held. Those are the states that were stable in r²SCAN or might become so, and the hybrid hasn't tested any other charge. The valence-band top is the perfect cell's highest level, moved by r²SCAN's step from its k-point to the true top, and the gap of 1.6 eV is HSE06's by our DFT code. These values leave out spin–orbit coupling, which narrows the ground state's gap by 0.10 eV.", "As the Fermi level rises through the gap, the defect's charge goes from +1 to 0. (+1/0) is shallow: no deeper state of its electron was found, and a hydrogen-like model with a calculated band mass of 0.13 free-electron masses binds it by roughly 0.014 eV. No negative state was found to be stable in the gap.", "Counting from the valence-band top, the study from r²SCAN+rVV10's energies, in the same gap, has (+1/0) shallow, about 0.014 eV from its own band's edge by a hydrogen-like model.", "At a charge of +1, it has 4 Se at 2.41 Å, where Mg had 4 Se at 2.56 Å.", "In HSE06 some of the charge is in a band at a charge of 0, so that state is left out.", "These further numbers aren't settled. A state at a charge of 0 isn't counted, since some of the charge is in a band. If it is counted, then by HSE06's own states, at +1 and 0, (+1/0) lies 0.79 eV inside the conduction band. The energy of so spread an electron depends on the cell. At its one k-point, the perfect crystal's lowest empty level lies 1.14 eV above the conduction-band bottom, and the electron gains up to 0.10 eV by exchange with itself."]}, "run_times": {"this_property": ["Our DFT code, r²SCAN single point, 2 runs (8 atoms): 10 s (75 k-points) and 16 s (200 k-points) on 4 vCPUs (Intel Xeon).", "Our DFT code, r²SCAN single point with band energies, 3 runs (8 atoms, 75 k-points): from 11 s (bands at 3 k-points) to 28 s (bands at 49 k-points) on 4 vCPUs (Intel Xeon), summing to 54 s.", "Our DFT code, HSE06 single point (8 atoms, 75 k-points): 32 s on 16 vCPUs (Intel Xeon).", "Our DFT code, r²SCAN DFPT Γ-point phonons, permittivity and Born charges with their ground state (8 atoms, 5×5×5 k-mesh, 10×10×10 k-mesh for the field's response in a reduced basis): 21 min on 16 vCPUs (Intel Xeon).", "pydefect, finite-size charge corrections, 7 runs: 2 to 3 s each on 4 vCPUs (AMD EPYC), summing to 15 s.", "Its runs, timed or not, include those on the perfect crystal, and the semilocal search for the defect's structures."]}}